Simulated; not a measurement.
{"title": "On bare anatase TiO₂(101), NbF₅ hands one F to one Ti atom, while the rest of it bonds to an O atom", "sort": "barrier of a ligand's transfer to an oxide", "process": "A model of a step in thermal atomic layer etching. Materials and reagents are varied systematically, so this pair needn't be a known or workable etch.", "equation": "O* + NbF₅ → O–NbF₄* + F*", "notation": "A star marks what is bound to the surface. Each gas is the one written molecule, though some would condense or form dimers, as those of Al and Ga do strongly.", "surface": "bare anatase TiO₂(101). The reacting atom is one of the top Ti atoms, chosen for its low coordination. It starts with 5 O as neighbours. Only paths that hand the ligand to that atom were searched.", "series": [{"series": "On oxides, NbF₅ hands one F to a metal atom, while the rest of it bonds to an O atom", "what_changes": "the surface", "here": "bare anatase TiO₂(101)"}, {"series": "On bare anatase TiO₂(101), a reagent hands one F to one Ti atom, while the rest of it bonds to an O atom", "what_changes": "the reagent", "here": "NbF₅"}, {"series": "On bare anatase TiO₂(101), MF₅ hands one F to one Ti atom, while the rest of it bonds to an O atom", "what_changes": "the central atom M", "here": "Nb"}], "method": {"slab": "The slab was cut from the bulk crystal, with 4 corrugated layers, of which the lowest is held. Its back is bare and relaxed. For this record DFT relaxed all but the 48 held atoms of the slab's 192 (Ti₆₄O₁₂₈), in a periodic cell of 12.73 by 12.73 Å at 107° (1.55 nm²) that is 30 Å high.", "dft": "Plane-wave PAW DFT, with a cutoff of 570 eV (around which the plane waves fade out), the Γ point alone, Gaussian smearing of 0.02 eV and a dipole correction. Each gas is one molecule in a box, at the same cutoff. Structures were converged on r²SCAN+rVV10's own forces, to 0.03 eV/Å unless a doubt says otherwise, by our optimiser, in which a learned potential only chooses the next point. Each energy is then a single point with a search for lower electronic states, magnetic ones included. The values in HSE06-D3(BJ), rev-vdW-DF2, RPBE and ωB97M-V are such single points on r²SCAN+rVV10's structures, and not those methods' own minima or saddles. RPBE has no dispersion term, so can put a state that dispersion binds, as it does a large adsorbed molecule, far too high.", "search": "Paths were searched with the potential PET-MAD (PET-MAD-S 1.6, learned from r²SCAN without spin), with D3(BJ) added. From 40 choices of reacting atoms it relaxed 224 poses with the bonds half made, tried to climb from 32 of them to saddles, and drove the bonds from 20 other starts, and found 42 paths, repeats included. The choices were of these sorts: Nb goes to a bridging O of the same Ti atom; Nb goes to a bridging O that isn't bonded to that Ti atom. 7 of the lowest paths were then tried in DFT. The record gives one that runs downhill from the gas if there is one, and otherwise the lowest, preferring those without side reactions. Each saddle has a negative curvature in DFT, and was followed down on both sides. A lower path, or another reaction altogether, may exist. Any barrier between the gas and the path's start wasn't searched for in DFT.", "zero_point_terms": "They are harmonic, from the vibrations of 13 atoms at and around the reacting bonds, with all the others held.", "warnings": "The optimiser's points go through the program's interface for dynamics, which can warn of a trajectory's energy whenever the search jumps to an unrelated structure. A real change of electronic state at a given structure shows against its single point, and is then listed as a doubt."}, "known_errors": ["This sort of step hasn't been checked against measurements on surfaces.", "A search with twice the effort and another seed led DFT to a highest saddle or a product over 0.1 eV lower in 8 of 28 repeated cases (by up to 1.19 eV), and to another sort of outcome in 3. On bare oxides alone, it found a lower one in 4 of 7. A finer k-mesh changed 14 cases' energies by 0.003 eV on average (0.4% of their mean size), and by at most 0.01.", "Molecules and crystals passed our check of the changes between like cases, against measured or tabulated enthalpies, which include the vibrations that these energies lack. r²SCAN+rVV10's mean errors, with their shares of the enthalpies' mean size, were 0.17 eV (5%) for 19 sublimations of halides, 0.10 eV (9%) for 13 gaseous dimers and adducts, 0.31 eV (33%) for 9 gas reactions that each exchange two to four F for Cl (half of it from InF₃ alone) and 0.33 eV (35%) for 4 reactions that form gaseous acetylacetonates. In the first two groups its values mostly lie above the enthalpies. On r²SCAN+rVV10's structures the four shares were 4, 8, 50 and 52% in HSE06-D3(BJ); 11, 10, 39 and 46% in rev-vdW-DF2; 43, 42, 41 and 53% in RPBE; 4, 5, 35 and 24% in ωB97M-V.", "Energies are electronic ones, extrapolated to no smearing, with no zero-point, thermal or entropy terms and no spin–orbit coupling. They hold for this slab and coverage, and the slab's size wasn't varied for this case.", "Products in which the halogen has also taken the site of one of the surface's O weren't sought, so the series leave out the few that turned up. "], "doubts": ["Some of these results are doubtful; see the notes after them."], "reacting_bonds": {"site_and_mechanism": "Nb goes to a bridging O of the same Ti atom", "bonds_to_form": ["F196–Ti181", "Nb193–O189"], "bonds_to_break": ["Nb193–F196"], "bonds_free_to_break_or_stay": ["O189–Ti181"]}, "outcome": "One saddle was found on the path.", "values": [{"quantity": "barrier", "definition": "The energy of the saddle less that of the adsorbed complex. The path itself starts 0.42 eV above the latter, and no barrier between those two was calculated.", "eV": {"r²SCAN+rVV10": 0.43, "HSE06-D3(BJ)": 0.37, "rev-vdW-DF2": 0.45, "RPBE": 0.39, "ωB97M-V": 0.47}, "agreement": "The slab's 4 methods with dispersion span 0.10 eV, or 23% of r²SCAN+rVV10's value.", "zero_point_term_to_add_eV": {"r²SCAN+rVV10": 0.0}}, {"quantity": "saddle's energy from the gas", "definition": "The energy of the saddle less that of the reactants apart. It's negative where the saddle lies below the gas's level.", "eV": {"r²SCAN+rVV10": -1.69, "HSE06-D3(BJ)": -1.66, "rev-vdW-DF2": -1.26, "RPBE": -0.21, "ωB97M-V": -1.65}, "agreement": "The slab's 4 methods with dispersion agree on the sign, and span 0.43 eV, or 25% of r²SCAN+rVV10's value. RPBE, without dispersion, has the same sign as r²SCAN+rVV10.", "zero_point_term_to_add_eV": {"r²SCAN+rVV10": 0.02}}, {"quantity": "reverse barrier", "definition": "The energy of the saddle less that of the path's end.", "eV": {"r²SCAN+rVV10": 0.19, "HSE06-D3(BJ)": 0.22, "rev-vdW-DF2": 0.18, "RPBE": 0.14, "ωB97M-V": 0.24}, "agreement": "The slab's 4 methods with dispersion span 0.06 eV, or 32% of r²SCAN+rVV10's value.", "zero_point_term_to_add_eV": {"r²SCAN+rVV10": -0.01}}, {"quantity": "adsorption energy", "definition": "The energy of the adsorbed complex less that of the reactants apart. It's negative where the gas binds. That state is a chemically bound adduct, with Nb193–O189 formed. Only places near the reacting sites were searched.", "eV": {"r²SCAN+rVV10": -2.12, "HSE06-D3(BJ)": -2.04, "rev-vdW-DF2": -1.7, "RPBE": -0.6, "ωB97M-V": -2.13}, "agreement": "The slab's 4 methods with dispersion agree on the sign, and span 0.43 eV, or 20% of r²SCAN+rVV10's value. RPBE, without dispersion, has the same sign as r²SCAN+rVV10.", "zero_point_term_to_add_eV": {"r²SCAN+rVV10": 0.01}}, {"quantity": "reaction energy", "definition": "The energy of the path's end less that of the reactants apart. It's negative where the step releases energy. The product is the minimum in which this path ends, and may not be the lowest.", "eV": {"r²SCAN+rVV10": -1.88, "HSE06-D3(BJ)": -1.88, "rev-vdW-DF2": -1.43, "RPBE": -0.35, "ωB97M-V": -1.89}, "agreement": "The slab's 4 methods with dispersion agree on the sign, and span 0.46 eV, or 24% of r²SCAN+rVV10's value. RPBE, without dispersion, has the same sign as r²SCAN+rVV10.", "zero_point_term_to_add_eV": {"r²SCAN+rVV10": 0.02}}, {"quantity": "reaction energy to the lowest product found", "definition": "The same equation's energy, to the lowest product of a separate search over sites and conformers, which a learned potential proposed and DFT relaxed. No path to that product was calculated. This case's series take this value. Its route or site: Nb goes to a bridging O that isn't bonded to that Ti atom. In it Ti181 is bonded to F198, O164, O173, O149, O175 and O189; O187 is bonded to Ti179, Ti155 and Nb193; Nb193 is bonded to F196, F195, F197, O189, F194 and O187; F198 is bonded to Ti181. r²SCAN+rVV10 chose that product, and in RPBE the path's own is lower.", "eV": {"r²SCAN+rVV10": -2.07, "HSE06-D3(BJ)": -2.02, "rev-vdW-DF2": -1.55, "RPBE": -0.18, "ωB97M-V": -2.05}, "agreement": "The slab's 4 methods with dispersion agree on the sign, and span 0.52 eV, or 25% of r²SCAN+rVV10's value. RPBE, without dispersion, has the same sign as r²SCAN+rVV10."}], "rate_constants": {"about": "log₁₀ of rates in s⁻¹ over one saddle at one site, by harmonic transition-state theory. Each takes its method's energies, and r²SCAN+rVV10's quantum vibrations of the atoms that the zero-point terms cover, with those under 50 cm⁻¹ raised to that. The spread is that of the methods with dispersion. It isn't the whole error, since tunnelling, other paths, anharmonic motion and the other atoms' entropy are left out. None is given where a barrier is too low for the theory, or from a molecule that the method binds by under 3kT. They haven't been checked against measurements, and aren't rates of growth or etching.", "tables": [{"of": "From the adsorbed complex over the saddle. The molecule can desorb instead, so this doesn't rank gases by how readily they react.", "rates": [{"celsius": 150, "log10_per_second": {"r²SCAN+rVV10": 7.4, "HSE06-D3(BJ)": 8.1, "rev-vdW-DF2": 7.2, "RPBE": 7.9, "ωB97M-V": 6.9}, "spread_in_decades": 1.2}, {"celsius": 250, "log10_per_second": {"r²SCAN+rVV10": 8.4, "HSE06-D3(BJ)": 8.9, "rev-vdW-DF2": 8.2, "RPBE": 8.8, "ωB97M-V": 8.0}, "spread_in_decades": 0.9}, {"celsius": 350, "log10_per_second": {"r²SCAN+rVV10": 9.0, "HSE06-D3(BJ)": 9.5, "rev-vdW-DF2": 8.9, "RPBE": 9.4, "ωB97M-V": 8.7}, "spread_in_decades": 0.8}]}, {"of": "Backwards from the path's end over the saddle.", "rates": [{"celsius": 150, "log10_per_second": {"r²SCAN+rVV10": 10.1, "HSE06-D3(BJ)": 9.8, "rev-vdW-DF2": 10.3, "RPBE": 10.7, "ωB97M-V": 9.5}, "spread_in_decades": 0.8}, {"celsius": 250, "log10_per_second": {"r²SCAN+rVV10": 10.6, "HSE06-D3(BJ)": 10.3, "rev-vdW-DF2": 10.7, "RPBE": 11.0, "ωB97M-V": 10.1}, "spread_in_decades": 0.6}, {"celsius": 350, "log10_per_second": {"r²SCAN+rVV10": 10.8, "HSE06-D3(BJ)": 10.6, "rev-vdW-DF2": 11.0, "RPBE": 11.3, "ωB97M-V": 10.5}, "spread_in_decades": 0.5}]}]}, "notes": ["The bond Nb193–O189 is already made at the path's start, so the reagent is chemically bound there, and any barrier to that bond's forming is unknown."], "states": {"about": "All of these are r²SCAN+rVV10's, unless a key names another method. An atom's number is its place in the cell, and a bonded neighbour is any atom within about 1.3 times the sum of the covalent radii, which at a saddle can be a mere contact. Energies count from the surface before the step, with any arriving gas far away. An imaginary wavenumber is from DFT's curvature along a direction that the optimiser's model gave, so its size is a lower limit. A slab's gap and edges are those of the whole thin slab at its k-points, surface states and underside included, so they aren't the material's own. Where a molecule has no bound empty level, its LUMO is a state of its box. The dipole is the whole cell's, and is positive where its positive end is on top.", "in_order": [{"state": "the surface before the step", "is": "a minimum", "lengths_Å": {"O189–Ti181": 1.82}, "bonded_neighbours_Å": {"Ti181": "O149 1.77, O189 1.82, O173 1.97, O175 1.97, O164 2.03", "O189": "Ti181 1.82, Ti157 1.84"}, "bader_charges_e": {"Ti181": 2.29, "O189": -1.04}, "gap_eV": {"r²SCAN+rVV10": 2.84, "HSE06-D3(BJ)": 3.98}, "band_edges_from_the_vacuum_eV": {"r²SCAN+rVV10": {"highest_filled": -7.83, "lowest_empty": -4.99}, "HSE06-D3(BJ)": {"highest_filled": -8.55, "lowest_empty": -4.58}}, "dipole_e_Å": 0.01}, {"state": "the arriving gas", "is": "a molecule of NbF₅", "lengths_Å": {"Nb193–F196": 1.84}, "bonded_neighbours_Å": {"Nb193": "F197 1.84, F196 1.84, F198 1.84, F195 1.87, F194 1.87", "F196": "Nb193 1.84"}, "bader_charges_e": {"Nb193": 3.08, "F196": -0.6}, "homo_lumo_gap_eV": {"r²SCAN+rVV10": 6.54, "HSE06-D3(BJ)": 8.02}}, {"state": "the adsorbed complex", "is": "a minimum off the path, the lowest that was found with the gas whole, which may lie at another site", "energy_eV": -2.12, "lengths_Å": {"Nb193–F196": 1.85, "Nb193–O189": 2.0, "F197–Ti182": 2.14}, "bonded_neighbours_Å": {"Ti182": "O190 1.81, O150 1.85, O174 1.95, O176 1.97, O165 2.09, F197 2.14", "O189": "Ti181 1.99, Ti157 2.05, Nb193 2.00", "Nb193": "F194 1.85, F196 1.85, F198 1.86, F195 2.03, F197 2.03, O189 2.00", "F196": "Nb193 1.85", "F197": "Nb193 2.03, Ti182 2.14"}, "bader_charges_e": {"Ti182": 2.35, "O189": -1.23, "Nb193": 3.11, "F196": -0.61, "F197": -0.74, "sum over the atoms from the gas": -0.2}, "gap_eV": {"r²SCAN+rVV10": 2.83, "HSE06-D3(BJ)": 3.97}, "dipole_e_Å": -0.44, "other_bonds_since_the_reactants": "Ti182–F197 and Ti184–F195 formed"}, {"state": "the path's start", "is": "a minimum", "energy_eV": -1.71, "lengths_Å": {"F196–Ti181": 2.02, "Nb193–O189": 1.87, "Nb193–F196": 2.18, "O189–Ti181": 2.07}, "other_bonds_since_the_reactants": "Ti182–F194 formed"}, {"state": "the saddle", "is": "a saddle", "energy_eV": -1.69, "lengths_Å": {"F196–Ti181": 1.89, "Nb193–O189": 1.84, "Nb193–F196": 2.47, "O189–Ti181": 2.15}, "angles_deg": {"Nb193–F196–Ti181": 104, "O189–Ti181–F196": 71, "F196–Nb193–O189": 64, "Ti181–O189–Nb193": 120}, "imaginary_wavenumber_per_cm": 79, "bonded_neighbours_Å": {"Ti181": "F196 1.89, O164 1.90, O149 1.90, O175 1.96, O173 1.97, O189 2.15", "O189": "Nb193 1.84, Ti157 1.99, Ti181 2.15", "Nb193": "O189 1.84, F198 1.84, F195 1.85, F197 1.86, F194 2.06, F196 2.47", "F196": "Ti181 1.89, Nb193 2.47"}, "bader_charges_e": {"Ti181": 2.39, "O189": -1.16, "Nb193": 3.03, "F196": -0.69, "sum over the atoms from the gas": -0.24}, "gap_eV": {"r²SCAN+rVV10": 2.84, "HSE06-D3(BJ)": 3.97}, "dipole_e_Å": -0.37, "other_bonds_since_the_reactants": "Ti182–F194 formed"}, {"state": "the path's end", "is": "a minimum", "energy_eV": -1.88, "lengths_Å": {"F196–Ti181": 1.79, "Nb193–O189": 1.78, "Nb193–F196": 3.39, "O189–Ti181": 2.27}, "bonded_neighbours_Å": {"Ti181": "F196 1.79, O164 1.87, O173 1.96, O175 1.96, O149 1.97, O189 2.27", "O189": "Nb193 1.78, Ti157 2.13, Ti181 2.27", "Nb193": "O189 1.78, F198 1.85, F195 1.85, F197 1.96, F194 1.97", "F196": "Ti181 1.79"}, "bader_charges_e": {"Ti181": 2.39, "O189": -1.11, "Nb193": 2.99, "F196": -0.63, "sum over the atoms from the gas": -0.28}, "gap_eV": {"r²SCAN+rVV10": 2.84, "HSE06-D3(BJ)": 3.97}, "dipole_e_Å": -0.3, "other_bonds_since_the_reactants": "Ti182–F194 and Ti184–F197 formed"}]}, "structures": {"about": "Positions in Å of the reacting groups and the atoms that hold them, with the vacuum along +z. The minima and saddles are r²SCAN+rVV10's. The slab is periodic in its plane, so two bonded atoms may be printed a cell apart.", "the path's start": "O149 3.96 8.82 16.50; Ti157 2.37 9.97 17.12; O164 6.24 7.11 17.43; O173 3.97 6.40 18.03; O175 6.25 9.46 18.16; Ti181 4.77 8.19 18.05; Ti182 -0.45 9.71 18.17; Ti184 1.77 12.83 17.95; O189 3.23 9.38 18.76; Nb193 2.73 9.13 20.55; F194 0.78 9.14 19.86; F195 3.85 9.47 21.99; F196 4.53 8.00 20.05; F197 2.23 10.92 20.79; F198 2.11 7.54 21.27", "the saddle": "O149 3.93 8.84 16.54; Ti157 2.39 9.96 17.12; O164 6.25 7.11 17.43; O173 3.96 6.39 18.00; O175 6.26 9.47 18.14; Ti181 4.81 8.16 18.09; Ti182 -0.45 9.72 18.15; Ti184 1.76 12.82 17.95; O189 3.22 9.40 18.84; Nb193 2.65 9.23 20.58; F194 0.72 9.12 19.88; F195 3.95 9.63 21.82; F196 4.67 7.95 19.96; F197 2.01 10.94 20.95; F198 2.20 7.61 21.33", "the path's end": "O149 3.91 8.84 16.57; Ti157 2.41 9.94 17.10; O164 6.28 7.10 17.39; O173 3.98 6.38 18.05; O175 6.28 9.50 18.05; Ti181 4.89 8.11 18.12; Ti182 -0.50 9.74 18.06; Ti184 1.74 12.79 18.05; O189 3.20 9.34 18.99; Nb193 2.43 9.93 20.49; F194 0.53 9.66 20.04; F195 3.78 10.58 21.57; F196 5.12 7.95 19.89; F197 2.10 11.82 20.07; F198 2.18 8.52 21.65"}, "notes_on_the_results": {"doubts": ["The path's start lies 0.42 eV above the adsorbed complex. No path up to it was converged, so a higher saddle may lie there."]}, "run_times": ["search for a molecule's low forms with the learned potential OrbMol-v2 (6 atoms): 16 s on 8 vCPUs (AMD EPYC).", "search for the step's paths with the learned potential PET-MAD and D3(BJ) (198 atoms): 6,696 s on 16 vCPUs (AMD EPYC).", "r²SCAN+rVV10 relaxation, with the learned potential PET-MAD choosing the steps, 8 runs (192 to 198 atoms): 85 to 434 s each on 16 vCPUs (AMD EPYC, Intel Xeon).", "r²SCAN+rVV10 single point, with a search for lower electronic states, 11 runs (192 to 198 atoms): 195 to 539 s each on 16 vCPUs (AMD EPYC, Intel Xeon).", "r²SCAN+rVV10 relaxation of a molecule in the DFT code, with the learned potential PET-MAD choosing the steps (6 atoms): 18 s on 8 vCPUs (AMD EPYC).", "r²SCAN+rVV10 single point of a molecule in the DFT code, with a search for lower electronic states (6 atoms): 21 s on 8 vCPUs (AMD EPYC).", "r²SCAN+rVV10 search for saddles and their ends in the DFT code, with the learned potential PET-MAD choosing the steps (198 atoms): 4,873 s on 16 vCPUs (AMD EPYC).", "search for the lowest product with the learned potential PET-MAD and D3(BJ) (198 atoms): 593 s on 16 vCPUs (Intel Xeon).", "rev-vdW-DF2 single point, with a search for lower electronic states, 2 runs (192 to 198 atoms): 76 to 106 s each on 16 vCPUs (AMD EPYC).", "RPBE single point, with a search for lower electronic states, 2 runs (192 to 198 atoms): 65 to 104 s each on 16 vCPUs (AMD EPYC).", "HSE06-D3(BJ) single point, with a search for lower electronic states (198 atoms): 4,034 s on 16 vCPUs (Intel Xeon).", "ωB97M-V single point, with a search for lower electronic states (198 atoms): 6,532 s on 16 vCPUs (Intel Xeon).", "rev-vdW-DF2 single point of a molecule in the DFT code, with a search for lower electronic states (6 atoms): 17 s on 8 vCPUs (AMD EPYC).", "RPBE single point of a molecule in the DFT code, with a search for lower electronic states (6 atoms): 10 s on 8 vCPUs (AMD EPYC).", "HSE06-D3(BJ) single point of a molecule in the DFT code, with a search for lower electronic states (6 atoms): 21 s on 8 vCPUs (AMD EPYC).", "ωB97M-V single point of a molecule in the DFT code, with a search for lower electronic states (6 atoms): 43 s on 8 vCPUs (AMD EPYC).", "HSE06-D3(BJ) single point, with a search for lower electronic states (192 atoms): 24 s on one H200.", "ωB97M-V single point, with a search for lower electronic states (192 atoms): 51 s on one H200.", "rev-vdW-DF2 single points on 3 structures in the DFT code, with a search for lower electronic states (198 atoms): 287 s on 16 vCPUs (AMD EPYC).", "RPBE single points on 3 structures in the DFT code, with a search for lower electronic states (198 atoms): 276 s on 16 vCPUs (AMD EPYC).", "HSE06-D3(BJ) single points on 3 structures in the DFT code, with a search for lower electronic states (198 atoms): 73 s on one H200.", "ωB97M-V single points on 3 structures in the DFT code, with a search for lower electronic states (198 atoms): 176 s on one H200.", "r²SCAN+rVV10 force constants by finite differences in the DFT code, 4 runs (192 to 198 atoms): 585 to 1,938 s each on 16 vCPUs (AMD EPYC, Intel Xeon).", "r²SCAN+rVV10 force constants by finite differences in the DFT code (6 atoms): 108 s on 8 vCPUs (AMD EPYC)."]}